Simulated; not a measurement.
{"formula": "Ag2InGaS4", "space_group": "I-4", "property": "point defect", "of": {"defect": "N on S's site"}, "method": {"name": "DD-RSH-CAM supercell at one k-point, with the atoms held where r²SCAN left them after a search in PBEsol, and corrected for its size", "program": "VASP 6.6.1, with our DFT code for the band gap and the permittivities, and pydefect 0.10.1 for the correction", "known_error": "Four deep acceptors' levels were 0.4 to 1.2 eV deeper than measured."}, "notes": ["Charges from +3 to −1 were calculated, in a supercell of 48 atoms whose images lie 10.7 Å apart. There, at one mean-value k-point, away from Γ, VASP relaxed 16 defect structures with PBEsol, and then, with r²SCAN, the best at each charge that the defect held. A relaxation stops, often at its first step in the second functional, once it is predicted to gain under 4 meV more in the first or 8 meV in the second, and that gain is counted. One that runs out of steps may have up to 50 meV left. The size correction (after Kumagai and Oba) uses a static permittivity of 9.3 to 9.5 by axis.", "Only the nearest neighbours are listed, so longer bonds may be left out.", "The remaining notes are on the crystal's structure and ground state.", "r²SCAN puts Cu's and Ag's filled d levels too high, so such a compound's gap is typically 0.6 to 1.1 eV too narrow, and can close."], "caution": "Some of these results are doubtful; see the notes after them.", "values": {"host_band_gap_eV": 2.35, "stable_charges": null, "transition_levels": [{"charges": "+2/0", "above_valence_band_eV": null, "below_conduction_band_eV": null}, {"charges": "0/-1", "above_valence_band_eV": 1.04, "below_conduction_band_eV": 1.3}]}, "structure": {"cell": {"a": 5.823, "c": 10.873}, "sites": [["Ag", "2a", 0, 0, 0], ["Ag", "2c", 0, 0.5, 0.25], ["In", "2b", 0, 0, 0.5], ["Ga", "2d", 0, 0.5, 0.75], ["S", "8g", 0.2244, 0.2653, 0.6316]], "relaxed_in": "r²SCAN", "starting_structure": "a calculated one from the Materials Project"}, "ground_state": {"method": "r²SCAN", "program": "our DFT code", "energy_above_hull_meV_per_atom": 0, "magnetic_order": "none"}, "notes_on_the_results": {"notes": ["VASP then ran DD-RSH-CAM on six of the defect's structures and on the perfect cell, with the atoms held. Those are the states that were stable in r²SCAN or might become so, and the hybrid hasn't tested any other charge. The valence-band top is the perfect cell's highest level, moved by r²SCAN's step from its k-point to the true top, and the gap of 2.3 eV is DD-RSH-CAM's by our DFT code. DD-RSH-CAM's share of exact exchange falls from 100% at short range to 16% at long range, which is the inverse of the crystal's electronic permittivity, and is half way between at 0.4 Å.", "At a charge of +1 it was run only without spin, between two states that have spin. So a lower state there may have been missed, and the level that skips it isn't settled.", "As the Fermi level rises through the gap, the defect's charge seems to go from +2 to 0, then −1. (+2/0) isn't settled, and came out 0.31 eV above the valence-band top and 2.04 eV below the conduction-band bottom. It takes more than one electron at once (negative U), and there the charge +1 lies 0.35 eV higher. (0/−1) lies 1.04 eV above the valence-band top and 1.30 eV below the conduction-band bottom.", "Counting from the valence-band top, the study from r²SCAN's energies, in HSE06's gap of 1.8 eV, has (0/−1) at 0.76 eV. That puts (0/−1) 1.07 eV below HSE06's conduction-band bottom.", "At a charge of −1, it has 1 Ga at 1.86 Å, 1 In at 2.09 Å and 2 Ag at 2.24 Å, where S had 1 Ga at 2.29 Å, 1 In at 2.48 Å and 2 Ag at 2.55 to 2.57 Å. At a charge of 0, with one unpaired electron and 61% of the atoms' spin on one N, it has 1 Ga at 1.92 Å, 1 In at 2.14 Å and 2 Ag at 2.19 to 2.22 Å, where S had 1 Ga at 2.29 Å, 1 In at 2.48 Å and 2 Ag at 2.55 to 2.57 Å. At a charge of +2, with one unpaired electron and 78% of the atoms' spin on one N and one S, it has 1 S at 1.72 Å, 1 Ga at 1.95 Å and 1 In at 2.22 Å, where S had 1 Ga at 2.29 Å, 1 In at 2.48 Å and 2 Ag at 2.55 to 2.57 Å (of which 2 Ag are now 2.81 to 4.21 Å away), and lies 1.1 Å off the site, and one S atom has moved 1.1 Å towards the defect's site.", "At a charge of +2, DD-RSH-CAM leaves a force of 1.2 eV/Å, net of any in the perfect cell, on an atom, so that state might gain up to some tenths of an eV by relaxing.", "At a charge of 0 and −1 at least one starting structure didn't settle, or rearranged the whole cell, and is left out."]}, "run_times": {"this_property": ["Our DFT code, r²SCAN DFPT permittivity and Born charges with their ground state (8 atoms, 128 k-points, 9×9×9 k-mesh for the density and further k-points of its own for the field's response): 3.5 min on 4 vCPUs (Intel Xeon Platinum 8488C).", "Our DFT code, RPA@r²SCAN dielectric matrix at one q-point with its ground state (8 atoms, 4 k-points, 769 empty bands, 150 eV screening cutoff): 17 s on 16 vCPUs (AMD EPYC).", "Our DFT code, DD-RSH-CAM single point (8 atoms, 75 k-points): 41 s on 16 vCPUs (AMD EPYC).", "Our DFT code, r²SCAN single point (8 atoms, 4×4×4 k-mesh): 6 s on 4 vCPUs (AMD EPYC).", "Our DFT code, HSE06 single point (8 atoms, 75 k-points): 30 s on 16 vCPUs (AMD EPYC).", "Our DFT code, r²SCAN single point with band energies (8 atoms, 5×5×5 k-mesh, bands at 4 k-points): 7 s on 4 vCPUs (AMD EPYC).", "Our DFT code, r²SCAN DFPT Γ-point phonons, permittivity and Born charges with their ground state (8 atoms, 128 k-points, 9×9×9 k-mesh for the density and further k-points of its own for the field's response): 80 s on 16 vCPUs (AMD EPYC).", "pydefect, finite-size charge corrections, 26 runs: 2 to 4 s each on 4 vCPUs, summing to 63 s.", "Its runs, timed or not, include those on the perfect crystal, and the semilocal search for the defect's structures."]}}